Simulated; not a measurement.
{"material": "Zn₀.₈₇₅Cd₀.₁₂₅Se/Al₀.₆₂₅Ga₀.₃₇₅As₀.₅P₀.₅ on GaAs(110)", "family": "junctions between semiconductors of different families", "design": {"substrate": "GaAs", "face": "110", "first": "Zn0.875Cd0.125Se", "second": "Al0.625Ga0.375As0.5P0.5"}, "junction": "Zn₀.₈₇₅Cd₀.₁₂₅Se/Al₀.₆₂₅Ga₀.₃₇₅As₀.₅P₀.₅ on GaAs(110)", "substrate": "GaAs", "face": "110", "method": "VASP. Each layer is strained to the substrate's lattice and relaxed in r²SCAN+rVV10. Its band edges are HSE06's, plus the shift that spin–orbit coupling gives the valence edge in r²SCAN. A superlattice of the two, relaxed in r²SCAN, lines them up. An alloy's conduction edge is the centre of its lowest unfolded valley. Its valence edge comes from the centre of its cell's three top levels, split again by the standard three-band formula, with its parents' calculated splitting under this strain and the cell's own strength of spin–orbit coupling.", "check_against_measurements": {"summary": "Against 14 measured junctions between families, the barrier for holes missed by 0.38 eV on average and by up to 0.75. Ten have germanium or its tin alloy as one side, six of them from one laboratory, and all ten steps came out too large in size. Only two join a III–V to a II–VI, and both came out about 0.2 eV too small. The other two, with silicon and copper chloride, came out 0.6 eV too small, and silicon-rich layers were left out of these rules after that was seen. Ten were measured on (001), where the offset depends on the interface's make-up, and all were calculated on (110). Barriers for electrons missed by 0.34 on average, their changes were no better than predicting none, and the gaps weren't scored.", "properties": {"barrier for holes": {"bar": "missed, with values 0.38 eV off on average against a bar of 0.34, though its error in a change is 0.17 where predicting no change has 0.49", "least_change_taken_as_resolved": "0.65 eV"}}, "failed": {"barrier for electrons": "an error in a change of 0.34 eV, against a bar of 0.17 and 0.33 for predicting no change"}}, "limits": "The atoms are at rest and the interfaces abrupt. Each layer is taken as coherent and uniform, whether or not it could be grown so. This method's gaps are mostly too small, by up to about 0.3 eV in cubic III–V compounds, 0.5 in cubic II–VI ones and 0.9 in ZnO, so it can close a narrow gap that is really open. Real interfaces between families mix and dope each other, which is left out. Against the centre of the top levels in cells of 256 atoms, in r²SCAN without spin–orbit coupling, an alloy's valence edge was mostly within 0.04 eV, but up to 0.12 too low in alloys of very unlike anions, whose highest, partly localised level lay up to 0.18 above it. The small cell also mixes the valleys, so the conduction edge can lie 0.3 eV above the cell's lowest level, and is then uncertain by about 0.1.", "definition": "A barrier is the step in energy that a carrier meets in passing from the first layer into the second, as the mean of the superlattice's two interfaces. For electrons it is the second layer's conduction edge less the first's, and for holes the first layer's valence edge less the second's.", "barriers_eV": {"HSE06": {"electrons": 0.245, "holes": -0.488}, "HSE06 with spin–orbit coupling": {"electrons": 0.245, "holes": -0.409}}, "alignment_as_calculated": "of type II, with electrons in the first layer and holes in the second, whose edges lie 1.73 eV apart, though its smaller barrier is near enough to zero for the method's error to change the type", "first_layer": {"material": "Zn0.875Cd0.125Se", "cell": "one special quasirandom structure of 32 atoms", "unstrained_a_by_Vegards_law_A": 5.706, "mean_strain_in_plane_percent": -0.96, "strain_along_growth_axis_percent": 0.8, "mean_tensile_stress_in_plane_GPa": -1.1, "mean_bond_lengths_A": {"Cd–Se": 2.597, "Zn–Se": 2.444}, "band_gap_eV": {"HSE06": 2.253, "HSE06 with spin–orbit coupling": 2.143}, "HSE06_valleys_above_conduction_edge_eV": {"Γ": [0.0], "L": [1.36, 1.37, 1.22, 1.23], "X": [1.53, 1.52, 1.43], "Δ": [1.65, 1.65, 1.54]}, "splitting_of_top_two_valence_bands_from_its_parents_under_this_strain_eV": 0.063, "small_cells_own_highest_level_above_the_valence_edge_eV": -0.001, "structure_before_relaxing": {"cell_A": [[7.992, 0.0, 0.0], [0.0, 11.302, 0.0], [0.0, 0.0, 8.117]], "symbols": ["Zn", "Se", "Zn", "Se", "Zn", "Se", "Zn", "Se", "Zn", "Se", "Zn", "Se", "Zn", "Se", "Zn", "Se", "Zn", "Se", "Zn", "Se", "Cd", "Se", "Zn", "Se", "Zn", "Se", "Zn", "Se", "Zn", "Se", "Cd", "Se"], "positions_A": [[0.0, 0.0, 1.015], [0.0, 1.413, 3.044], [1.998, 2.826, 3.044], [1.998, 4.238, 1.015], [0.0, 0.0, 5.073], [0.0, 1.413, 7.102], [1.998, 2.826, 7.102], [1.998, 4.238, 5.073], [0.0, 5.651, 1.015], [0.0, 7.064, 3.044], [1.998, 8.476, 3.044], [1.998, 9.889, 1.015], [0.0, 5.651, 5.073], [0.0, 7.064, 7.102], [1.998, 8.476, 7.102], [1.998, 9.889, 5.073], [3.996, 0.0, 1.015], [3.996, 1.413, 3.044], [5.994, 2.826, 3.044], [5.994, 4.238, 1.015], [3.996, 0.0, 5.073], [3.996, 1.413, 7.102], [5.994, 2.826, 7.102], [5.994, 4.238, 5.073], [3.996, 5.651, 1.015], [3.996, 7.064, 3.044], [5.994, 8.476, 3.044], [5.994, 9.889, 1.015], [3.996, 5.651, 5.073], [3.996, 7.064, 7.102], [5.994, 8.476, 7.102], [5.994, 9.889, 5.073]]}, "structure_after_relaxing": {"cell_A": [[7.992, 0.0, 0.0], [0.0, 11.302, 0.0], [0.0, 0.0, 8.134]], "symbols": ["Zn", "Se", "Zn", "Se", "Zn", "Se", "Zn", "Se", "Zn", "Se", "Zn", "Se", "Zn", "Se", "Zn", "Se", "Zn", "Se", "Zn", "Se", "Cd", "Se", "Zn", "Se", "Zn", "Se", "Zn", "Se", "Zn", "Se", "Cd", "Se"], "positions_A": [[0.025, 0.04, 1.034], [0.014, 1.437, 3.049], [1.976, 2.867, 3.032], [1.986, 4.23, 1.025], [0.028, 0.043, 5.064], [0.001, 1.405, 7.116], [1.974, 2.856, 7.135], [2.001, 4.196, 5.074], [0.017, 5.636, 1.034], [0.004, 7.019, 3.039], [1.982, 8.454, 3.031], [1.996, 9.877, 1.018], [0.019, 5.617, 5.06], [0.094, 6.929, 7.119], [1.975, 8.455, 7.142], [1.894, 9.78, 5.088], [3.97, 0.032, 1.038], [3.991, 1.532, 2.945], [6.021, 2.873, 3.031], [6.005, 4.262, 1.016], [3.965, 0.048, 5.075], [3.998, 1.504, 7.231], [6.02, 2.867, 7.135], [5.994, 4.227, 5.082], [3.977, 5.637, 1.038], [3.996, 7.05, 3.049], [6.014, 8.442, 3.025], [5.993, 9.979, 1.13], [3.98, 5.629, 5.061], [3.89, 6.955, 7.117], [6.0, 8.471, 7.145], [6.098, 9.881, 4.97]]}}, "second_layer": {"material": "Al0.625Ga0.375As0.5P0.5", "cell": "one special quasirandom structure of 32 atoms", "unstrained_a_by_Vegards_law_A": 5.556, "mean_strain_in_plane_percent": 1.71, "strain_along_growth_axis_percent": -0.9, "mean_tensile_stress_in_plane_GPa": 3.0, "mean_bond_lengths_A": {"Al–As": 2.459, "Al–P": 2.393, "Ga–As": 2.464, "Ga–P": 2.392}, "band_gap_eV": {"HSE06": 2.009, "HSE06 with spin–orbit coupling": 1.979}, "HSE06_valleys_above_conduction_edge_eV": {"X": [0.0, 0.01, 0.0], "Δ": [0.1, 0.1, 0.1], "L": [0.39, 0.39, 0.59, 0.61], "Γ": [0.51]}, "splitting_of_top_two_valence_bands_from_its_parents_under_this_strain_eV": 0.156, "small_cells_own_highest_level_above_the_valence_edge_eV": 0.017, "structure_before_relaxing": {"cell_A": [[7.992, 0.0, 0.0], [0.0, 11.302, 0.0], [0.0, 0.0, 7.778]], "symbols": ["Al", "As", "Ga", "P", "Ga", "As", "Ga", "P", "Ga", "As", "Al", "P", "Al", "P", "Al", "As", "Ga", "As", "Al", "P", "Al", "P", "Ga", "As", "Al", "P", "Al", "As", "Al", "P", "Al", "As"], "positions_A": [[0.0, 0.0, 0.972], [0.0, 1.413, 2.917], [1.998, 2.826, 2.917], [1.998, 4.238, 0.972], [0.0, 0.0, 4.861], [0.0, 1.413, 6.806], [1.998, 2.826, 6.806], [1.998, 4.238, 4.861], [0.0, 5.651, 0.972], [0.0, 7.064, 2.917], [1.998, 8.476, 2.917], [1.998, 9.889, 0.972], [0.0, 5.651, 4.861], [0.0, 7.064, 6.806], [1.998, 8.476, 6.806], [1.998, 9.889, 4.861], [3.996, 0.0, 0.972], [3.996, 1.413, 2.917], [5.994, 2.826, 2.917], [5.994, 4.238, 0.972], [3.996, 0.0, 4.861], [3.996, 1.413, 6.806], [5.994, 2.826, 6.806], [5.994, 4.238, 4.861], [3.996, 5.651, 0.972], [3.996, 7.064, 2.917], [5.994, 8.476, 2.917], [5.994, 9.889, 0.972], [3.996, 5.651, 4.861], [3.996, 7.064, 6.806], [5.994, 8.476, 6.806], [5.994, 9.889, 4.861]]}, "structure_after_relaxing": {"cell_A": [[7.992, 0.0, 0.0], [0.0, 11.302, 0.0], [0.0, 0.0, 7.786]], "symbols": ["Al", "As", "Ga", "P", "Ga", "As", "Ga", "P", "Ga", "As", "Al", "P", "Al", "P", "Al", "As", "Ga", "As", "Al", "P", "Al", "P", "Ga", "As", "Al", "P", "Al", "As", "Al", "P", "Al", "As"], "positions_A": [[0.054, -0.06, 0.973], [0.013, 1.446, 2.898], [1.998, 2.907, 2.917], [2.01, 4.27, 0.959], [0.002, -0.005, 4.867], [0.014, 1.444, 6.834], [2.044, 2.863, 6.817], [2.014, 4.269, 4.883], [0.003, 5.597, 0.925], [0.014, 7.052, 2.909], [2.048, 8.464, 2.87], [2.016, 9.874, 0.957], [0.051, 5.635, 4.917], [0.016, 7.05, 6.826], [2.0, 8.42, 6.861], [2.014, 9.875, 4.881], [3.946, -0.001, 0.924], [3.985, 1.45, 2.908], [5.995, 2.866, 2.87], [5.98, 4.271, 0.959], [3.991, 0.039, 4.916], [3.981, 1.449, 6.826], [5.946, 2.821, 6.862], [5.98, 4.273, 4.879], [3.992, 5.639, 0.968], [3.979, 7.044, 2.906], [5.94, 8.419, 2.917], [5.981, 9.879, 0.959], [3.946, 5.681, 4.872], [3.98, 7.049, 6.826], [5.992, 8.374, 6.817], [5.975, 9.877, 4.882]]}}, "superlattice_before_relaxing": {"cell_A": [[7.992, 0.0, 0.0], [0.0, 11.302, 0.0], [0.0, 0.0, 31.841]], "symbols": ["Zn", "Se", "Zn", "Se", "Zn", "Se", "Zn", "Se", "Zn", "Se", "Zn", "Se", "Zn", "Se", "Zn", "Se", "Zn", "Se", "Zn", "Se", "Cd", "Se", "Zn", "Se", "Zn", "Se", "Zn", "Se", "Zn", "Se", "Cd", "Se", "Zn", "Se", "Zn", "Se", "Zn", "Se", "Zn", "Se", "Zn", "Se", "Zn", "Se", "Zn", "Se", "Zn", "Se", "Zn", "Se", "Zn", "Se", "Cd", "Se", "Zn", "Se", "Zn", "Se", "Zn", "Se", "Zn", "Se", "Cd", "Se", "Al", "As", "Ga", "P", "Ga", "As", "Ga", "P", "Ga", "As", "Al", "P", "Al", "P", "Al", "As", "Ga", "As", "Al", "P", "Al", "P", "Ga", "As", "Al", "P", "Al", "As", "Al", "P", "Al", "As", "Al", "As", "Ga", "P", "Ga", "As", "Ga", "P", "Ga", "As", "Al", "P", "Al", "P", "Al", "As", "Ga", "As", "Al", "P", "Al", "P", "Ga", "As", "Al", "P", "Al", "As", "Al", "P", "Al", "As"], "positions_A": [[0.025, 0.04, 1.034], [0.014, 1.437, 3.049], [1.976, 2.867, 3.032], [1.986, 4.23, 1.025], [0.028, 0.043, 5.064], [0.001, 1.405, 7.116], [1.974, 2.856, 7.135], [2.001, 4.196, 5.074], [0.017, 5.636, 1.034], [0.004, 7.019, 3.039], [1.982, 8.454, 3.031], [1.996, 9.877, 1.018], [0.019, 5.617, 5.06], [0.094, 6.929, 7.119], [1.975, 8.455, 7.142], [1.894, 9.78, 5.088], [3.97, 0.032, 1.038], [3.991, 1.532, 2.945], [6.021, 2.873, 3.031], [6.005, 4.262, 1.016], [3.965, 0.048, 5.075], [3.998, 1.504, 7.231], [6.02, 2.867, 7.135], [5.994, 4.227, 5.082], [3.977, 5.637, 1.038], [3.996, 7.05, 3.049], [6.014, 8.442, 3.025], [5.993, 9.979, 1.13], [3.98, 5.629, 5.061], [3.89, 6.955, 7.117], [6.0, 8.471, 7.145], [6.098, 9.881, 4.97], [0.025, 0.04, 9.168], [0.014, 1.437, 11.183], [1.976, 2.867, 11.166], [1.986, 4.23, 9.159], [0.028, 0.043, 13.198], [0.001, 1.405, 15.25], [1.974, 2.856, 15.269], [2.001, 4.196, 13.209], [0.017, 5.636, 9.169], [0.004, 7.019, 11.174], [1.982, 8.454, 11.165], [1.996, 9.877, 9.152], [0.019, 5.617, 13.194], [0.094, 6.929, 15.253], [1.975, 8.455, 15.276], [1.894, 9.78, 13.222], [3.97, 0.032, 9.172], [3.991, 1.532, 11.079], [6.021, 2.873, 11.165], [6.005, 4.262, 9.15], [3.965, 0.048, 13.21], [3.998, 1.504, 15.365], [6.02, 2.867, 15.27], [5.994, 4.227, 13.216], [3.977, 5.637, 9.172], [3.996, 7.05, 11.183], [6.014, 8.442, 11.159], [5.993, 9.979, 9.265], [3.98, 5.629, 13.195], [3.89, 6.955, 15.251], [6.0, 8.471, 15.279], [6.098, 9.881, 13.104], [0.054, 11.242, 17.241], [0.013, 1.446, 19.167], [1.998, 2.907, 19.186], [2.01, 4.27, 17.227], [0.002, 11.297, 21.136], [0.014, 1.444, 23.102], [2.044, 2.863, 23.086], [2.014, 4.269, 21.151], [0.003, 5.597, 17.194], [0.014, 7.052, 19.178], [2.048, 8.464, 19.139], [2.016, 9.874, 17.226], [0.051, 5.635, 21.186], [0.016, 7.05, 23.095], [2.0, 8.42, 23.129], [2.014, 9.875, 21.149], [3.946, 11.301, 17.193], [3.985, 1.45, 19.176], [5.995, 2.866, 19.138], [5.98, 4.271, 17.228], [3.991, 0.039, 21.184], [3.981, 1.449, 23.094], [5.946, 2.821, 23.13], [5.98, 4.273, 21.147], [3.992, 5.639, 17.236], [3.979, 7.044, 19.175], [5.94, 8.419, 19.185], [5.981, 9.879, 17.228], [3.946, 5.681, 21.14], [3.98, 7.049, 23.095], [5.992, 8.374, 23.085], [5.975, 9.877, 21.15], [0.054, 11.242, 25.028], [0.013, 1.446, 26.953], [1.998, 2.907, 26.972], [2.01, 4.27, 25.014], [0.002, 11.297, 28.922], [0.014, 1.444, 30.888], [2.044, 2.863, 30.872], [2.014, 4.269, 28.938], [0.003, 5.597, 24.98], [0.014, 7.052, 26.964], [2.048, 8.464, 26.925], [2.016, 9.874, 25.012], [0.051, 5.635, 28.972], [0.016, 7.05, 30.881], [2.0, 8.42, 30.916], [2.014, 9.875, 28.936], [3.946, 11.301, 24.979], [3.985, 1.45, 26.963], [5.995, 2.866, 26.925], [5.98, 4.271, 25.014], [3.991, 0.039, 28.971], [3.981, 1.449, 30.881], [5.946, 2.821, 30.917], [5.98, 4.273, 28.934], [3.992, 5.639, 25.023], [3.979, 7.044, 26.961], [5.94, 8.419, 26.972], [5.981, 9.879, 25.014], [3.946, 5.681, 28.927], [3.98, 7.049, 30.881], [5.992, 8.374, 30.872], [5.975, 9.877, 28.937]]}, "superlattice_after_relaxing": {"cell_A": [[7.992, 0.0, 0.0], [0.0, 11.302, 0.0], [0.0, 0.0, 31.841]], "symbols": ["Zn", "Se", "Zn", "Se", "Zn", "Se", "Zn", "Se", "Zn", "Se", "Zn", "Se", "Zn", "Se", "Zn", "Se", "Zn", "Se", "Zn", "Se", "Cd", "Se", "Zn", "Se", "Zn", "Se", "Zn", "Se", "Zn", "Se", "Cd", "Se", "Zn", "Se", "Zn", "Se", "Zn", "Se", "Zn", "Se", "Zn", "Se", "Zn", "Se", "Zn", "Se", "Zn", "Se", "Zn", "Se", "Zn", "Se", "Cd", "Se", "Zn", "Se", "Zn", "Se", "Zn", "Se", "Zn", "Se", "Cd", "Se", "Al", "As", "Ga", "P", "Ga", "As", "Ga", "P", "Ga", "As", "Al", "P", "Al", "P", "Al", "As", "Ga", "As", "Al", "P", "Al", "P", "Ga", "As", "Al", "P", "Al", "As", "Al", "P", "Al", "As", "Al", "As", "Ga", "P", "Ga", "As", "Ga", "P", "Ga", "As", "Al", "P", "Al", "P", "Al", "As", "Ga", "As", "Al", "P", "Al", "P", "Ga", "As", "Al", "P", "Al", "As", "Al", "P", "Al", "As"], "positions_A": [[0.013, -0.001, 0.995], [0.012, 1.355, 3.05], [1.98, 2.798, 2.972], [2.004, 4.241, 0.984], [0.029, -0.025, 5.068], [-0.0, 1.326, 7.119], [1.975, 2.776, 7.118], [2.001, 4.102, 5.042], [0.005, 5.694, 0.88], [0.004, 6.925, 3.02], [1.983, 8.353, 3.058], [2.018, 9.829, 1.062], [0.022, 5.531, 5.039], [0.087, 6.848, 7.098], [1.974, 8.367, 7.134], [1.894, 9.709, 5.09], [3.996, 0.053, 0.865], [3.998, 1.448, 2.877], [6.021, 2.8, 3.024], [5.999, 4.232, 1.02], [3.959, -0.008, 5.031], [3.996, 1.418, 7.21], [6.017, 2.784, 7.131], [5.995, 4.143, 5.077], [4.002, 5.711, 0.912], [3.999, 6.964, 3.052], [6.015, 8.351, 2.993], [5.986, 9.833, 1.018], [3.977, 5.538, 5.05], [3.89, 6.868, 7.105], [5.993, 8.4, 7.086], [6.094, 9.821, 4.912], [0.024, -0.048, 9.163], [0.012, 1.354, 11.175], [1.976, 2.785, 11.166], [1.983, 4.146, 9.149], [0.027, -0.049, 13.18], [0.009, 1.385, 15.216], [1.977, 2.922, 15.394], [1.997, 4.111, 13.21], [0.013, 5.554, 9.151], [0.002, 6.942, 11.156], [1.981, 8.375, 11.159], [1.997, 9.793, 9.144], [0.021, 5.536, 13.172], [0.11, 6.873, 15.235], [1.974, 8.487, 15.367], [1.896, 9.693, 13.218], [3.969, -0.048, 9.161], [3.99, 1.446, 11.076], [6.019, 2.792, 11.168], [6.002, 4.176, 9.147], [3.964, -0.027, 13.221], [3.987, 1.486, 15.359], [6.014, 2.913, 15.376], [5.997, 4.144, 13.216], [3.976, 5.552, 9.165], [3.995, 6.97, 11.175], [6.012, 8.366, 11.123], [5.99, 9.893, 9.223], [3.976, 5.531, 13.17], [3.879, 6.896, 15.232], [6.005, 8.448, 15.306], [6.093, 9.795, 13.074], [0.065, 11.321, 17.246], [0.018, 1.526, 19.167], [1.995, 2.976, 19.247], [2.001, 4.286, 17.286], [-0.002, 11.355, 21.131], [0.013, 1.511, 23.099], [2.042, 2.936, 23.105], [2.011, 4.358, 21.185], [0.011, 5.563, 17.326], [0.009, 7.143, 19.19], [2.042, 8.546, 19.125], [1.999, 9.938, 17.204], [0.046, 5.718, 21.203], [0.014, 7.126, 23.114], [2.0, 8.492, 23.142], [2.015, 9.937, 21.154], [3.928, 11.312, 17.337], [3.978, 1.534, 19.239], [5.995, 2.934, 19.15], [5.986, 4.316, 17.237], [3.992, 0.1, 21.22], [3.979, 1.522, 23.115], [5.946, 2.894, 23.138], [5.979, 4.35, 21.155], [3.979, 5.619, 17.303], [3.976, 7.122, 19.162], [5.937, 8.501, 19.203], [5.991, 10.023, 17.317], [3.948, 5.765, 21.145], [3.981, 7.124, 23.106], [5.992, 8.447, 23.121], [5.971, 9.936, 21.186], [0.055, 11.318, 25.036], [0.014, 1.516, 26.968], [1.998, 2.98, 26.98], [2.01, 4.343, 25.029], [0.004, 11.357, 28.938], [0.012, 1.464, 30.923], [2.041, 2.837, 30.774], [2.014, 4.351, 28.944], [0.004, 5.67, 24.997], [0.015, 7.121, 26.979], [2.049, 8.533, 26.943], [2.015, 9.945, 25.028], [0.051, 5.721, 28.998], [0.011, 7.133, 30.895], [2.004, 8.434, 30.891], [2.018, 9.945, 28.957], [3.947, 11.373, 24.996], [3.987, 1.525, 26.969], [5.999, 2.94, 26.934], [5.982, 4.344, 25.024], [3.994, 0.104, 28.962], [3.988, 1.484, 30.869], [5.954, 2.804, 30.826], [5.985, 4.357, 28.941], [3.993, 5.711, 25.031], [3.979, 7.112, 26.969], [5.942, 8.485, 26.999], [5.982, 9.952, 25.046], [3.951, 5.764, 28.946], [3.992, 7.124, 30.889], [5.996, 8.423, 30.871], [5.976, 9.949, 28.963]]}, "run_times": ["r²SCAN+rVV10 relaxation of a strained layer in VASP, 2 runs (32 atoms): 1,388 to 1,659 s each on 16 vCPUs (AMD EPYC).", "r²SCAN and HSE06 levels of a strained layer in VASP, 2 runs (32 atoms): 880 to 1,282 s each on 16 vCPUs (AMD EPYC).", "r²SCAN levels of a strained layer, without and with spin–orbit coupling, in VASP, 2 runs (32 atoms): 426 to 897 s each on 16 vCPUs (AMD EPYC).", "r²SCAN relaxation of the superlattice in VASP (128 atoms): 2,535 s on 60 vCPUs (AMD EPYC)."]}